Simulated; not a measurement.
{"formula": "Rb2UO2S2", "space_group": "C2/m", "property": "relaxed structure and formation energy", "method": {"name": "r²SCAN+rVV10", "program": "dft", "known_error": "On compounds of Pa to Cm in our tests, with or without rVV10, it missed over 50 measured formation enthalpies by 0.07 to 0.08 eV per atom and 147 volumes by 2.2% on average. Its competing phases and elements may have used any of our builds. Put on one zero, their energies agreed within 0.13 meV per atom in nine of ten, but about one magnetic run in fifty ended in another state."}, "notes": ["A learned potential took the relaxation's first steps, and DFT finished it. No distortion of lower symmetry was looked for, except any that an order of spins or orbitals brings, so the crystal may be unstable against one.", "The values with spin–orbit coupling rest on a further run, with no atom moved. All the others leave it out. With Pa to Cm we haven't tested the coupling's effect on the formation energy against measurement, and it can differ much between functionals and between programs.", "The hull is built from a list of measured and predicted phases of these elements, in the same method. Most of those were relaxed by a learned potential and then loosely by DFT, which in a few left the potential's cell as it was.", "In our tests the cohesive energies of Th to Cm missed by up to 1 eV per atom.", "Our list of phases has no other structure of this formula, so none was compared.", "Uranium has no stable isotope, so this crystal is radioactive.", "The gap in r²SCAN+rVV10 is typically 20 to 30% too narrow, by our tests.", "With spin–orbit coupling a gap in r²SCAN+rVV10 is usually too narrow, so it needn't be nearer the real one than the gap without."], "values": {"formation_energy_eV_per_atom": -2.308, "energy_above_hull_meV_per_atom": 0, "cohesive_energy_eV_per_atom": 5.1, "band_gap_eV": 1.71, "gap_is_direct": true, "least_direct_gap_eV": 1.71, "density_g_per_cm3": 4.9, "volume_Å3_per_atom": 24.46, "magnetic_order": "none", "formation_energy_with_spin_orbit_eV_per_atom": -2.328, "band_gap_with_spin_orbit_eV": 1.36, "least_direct_gap_with_spin_orbit_eV": 1.39, "dimensions_of_bonding": 3, "is_polar": false, "nearest_neighbours_Å": {"U–O": 1.83, "U–S": 2.72, "Rb–O": 2.85}, "neighbours": {"Rb": "3 O (2 at 2.85 and 1 at 2.94 Å) and 5 S (2 at 3.45, 1 at 3.46 and 2 at 3.62 Å)", "U": "2 O at 1.83 Å (180° apart) and 4 S at 2.72 Å [UO₂S₄ octahedron, uneven bonds, angles 83 to 97°]", "O": "1 U at 1.83 Å and 3 Rb (2 at 2.85 and 1 at 2.94 Å)", "S": "2 U at 2.72 Å (97° apart) and 5 Rb (2 at 3.45, 1 at 3.46 and 2 at 3.62 Å)"}, "shortest_distances_of_other_pairs_Å": {"Rb–U": 3.96, "Rb–Rb": 3.98}, "lowest_mixture_of_other_formulas": [{"formula": "RbUO3", "space_group": "Pm-3m", "share_of_atoms": 0.408, "formation_energy_eV_per_atom": -3.213, "structure_is_from": "the Materials Project"}, {"formula": "Rb3US4", "space_group": "P2/c", "share_of_atoms": 0.327, "formation_energy_eV_per_atom": -1.603, "structure_is_from": "Alexandria"}, {"formula": "Rb2S3", "space_group": "Cmc2_1", "share_of_atoms": 0.204, "formation_energy_eV_per_atom": -0.976, "structure_is_from": "the Materials Project"}, {"formula": "UO2", "space_group": "Cmce", "share_of_atoms": 0.061, "formation_energy_eV_per_atom": -3.712, "structure_is_from": "our own calculations"}], "energy_above_that_mixture_meV_per_atom": -46}, "structure": {"cell": {"a": 12.857, "b": 4.084, "c": 7.525, "beta": 119.93}, "sites": [["Rb", "4i", 0.1761, 0, 0.6936], ["U", "2a", 0, 0, 0], ["O", "4i", 0.1575, 0, 0.0668], ["S", "4i", 0.456, 0, 0.7323]], "relaxed_in": "r²SCAN+rVV10", "before_relaxation": {"source": "a guess, made by putting other elements into another crystal's structure, and relaxing or resizing it with learned potentials", "space_group": "C2/m", "cell": {"a": 13.097, "b": 4.075, "c": 7.591, "beta": 119.95}, "sites": [["Rb", "4i", 0.1763, 0, 0.6947], ["U", "2a", 0, 0, 0], ["O", "4i", 0.1548, 0, 0.0609], ["S", "4i", 0.4522, 0, 0.731]]}}, "notes_on_the_results": {"notes": ["Through its 2 O and 4 S, U shares edges with 2 U. That count leaves out Rb.", "The formation energy is relative to bcc Rb, α-U, O₂ molecules and orthorhombic S₈.", "The relaxed crystal is itself among the listed phases, one built by analogy with a form of Cs₂UO₂S₂.", "No moments survive from a start with parallel spins.", "The band gap is direct, at the zone-boundary point k = (0.5, 0.5, 0). The valence bands are as high at a point near k = (0, 0.4, 0), to within 0.01 eV. Here k is in the reciprocal axes of the conventional cell."]}, "run_times": {"relaxation_and_ground_state": ["The learned potential PET-OMat, first guess at the structure, which DFT may not use (7 atoms): 8 s on 4 vCPUs (Intel Xeon).", "r²SCAN+rVV10 single point, 3 runs (7 atoms): from 8 s (45 k-points) to 24 s (225 k-points) on 4 vCPUs (Intel Xeon), summing to 54 s.", "r²SCAN+rVV10 relaxation (7 atoms, 54 k-points, 7 steps): 1.7 min on 4 vCPUs (Intel Xeon).", "r²SCAN+rVV10 single point with band energies (7 atoms, 54 k-points, bands at 117 k-points): 4 s on 16 vCPUs (Intel Xeon).", "r²SCAN+rVV10 single point with band energies, 2 runs (7 atoms, 54 k-points): 14 s (bands at 15 k-points) and 26 s (bands at 71 k-points) on 4 vCPUs (Intel Xeon).", "r²SCAN+rVV10+SOC single point with band energies, 2 runs (7 atoms, 45 k-points): 5 s (bands at 10 k-points) and 7 s (with a search for the band edges over many further k-points) on 16 vCPUs.", "Together these used 18 vCPU-minutes."]}}